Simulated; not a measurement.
{"formula": "ScCr6Si6", "space_group": "P6/mmm", "property": "electric field gradients and quadrupole couplings", "method": {"name": "r²SCAN", "program": "dft", "known_error": "In our tests on 74 crystals, 83 quadrupole couplings of various elements lay typically 10% from the measured ones, and within 25% four times in five, though small ones can be far off."}, "notes": ["The gradients are for atoms at rest. Vzz is the tensor's principal value of largest size. A coupling is the size of eQVzz/h, for the isotope's tabulated quadrupole moment Q (Stone, IAEA, INDC(NDS)-0833, 2021). A site's number counts its element's sites in the structure's order.", "The remaining notes are on the crystal's structure and ground state.", "r²SCAN puts the magnetic metals Cr, Fe and Co too low in energy beside many of their compounds, so one that has been made can seem unstable, most of all where that element is among its competing phases."], "caution": "Some of these results are doubtful; see the notes after them.", "structure": {"cell": {"a": 4.897, "c": 8.028}, "sites": [["Sc", "1a", 0, 0, 0], ["Cr", "6i", 0.5, 0, 0.2487], ["Si", "2c", "1/3", "2/3", 0], ["Si", "2d", "1/3", "2/3", 0.5], ["Si", "2e", 0, 0, 0.3492]], "relaxed_in": "r²SCAN", "starting_structure": "a guess, made by putting other elements into another crystal's structure, and relaxing or resizing it with learned potentials"}, "values": {"sites": {"Sc": {"Vzz_1e21_V_per_m2": 0.17, "asymmetry": 0.0, "Vzz_axis": "along c (towards a neighbouring Si)", "isotope": "45Sc", "quadrupole_coupling_size_MHz": 0.879, "highest_NQR_line_MHz": 0.188}, "Cr": {"Vzz_1e21_V_per_m2": -4.93, "asymmetry": 0.36, "isotope": "53Cr", "quadrupole_coupling_size_MHz": 17.9, "highest_NQR_line_MHz": 9.14}, "Si1": {"Vzz_1e21_V_per_m2": -5.78, "asymmetry": 0.0}, "Si2": {"Vzz_1e21_V_per_m2": -7.27, "asymmetry": 0.0}, "Si3": {"Vzz_1e21_V_per_m2": -1.56, "asymmetry": 0.0}}}, "ground_state": {"method": "r²SCAN", "program": "dft", "energy_above_hull_meV_per_atom": 74, "magnetic_order": "none"}, "notes_on_the_results": {"notes": ["At Cr, Si1, Si2 and Si3, a coarser mesh of k-points may change the gradient by up to a quarter, or by 0.04 × 10²¹ V/m² where it is small."]}, "run_times": {"this_property": ["r²SCAN single point with electric field gradients (13 atoms, 1,352 k-points): 7 s on 16 vCPUs (AMD EPYC).", "r²SCAN single point with electric field gradients (13 atoms, 600 k-points): 13 s on 4 vCPUs (AMD EPYC).", "Together these used 2.7 vCPU-minutes."]}}